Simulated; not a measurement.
{"formula": "Cu5Ge", "space_group": "R32", "property": "Bader charges", "method": {"name": "r²SCAN, with Bader's analysis of the density", "program": "our DFT code", "known_error": "In our tests on over 100 crystals, our DFT code's and VASP's mean charges of an element differed by 0.01 e in the median, and by about 0.3 e at most, in perchlorates, where our DFT code's match a calculation with all the electrons."}, "notes": ["A Bader charge is not an oxidation state: in a salt it's usually smaller, and in an alloy it also counts how the atoms share the space.", "Our own script averages the atoms' charges, and gives any maximum of the density on a bond between two like atoms of a non-metal or metalloid to those atoms.", "Electrons between the atoms, as in an electride, count as an atom's unless the density has a maximum there."], "values": {"mean_charges_e": {"Cu": 0.01, "Ge": -0.05}, "mean_basin_volumes_Å3": {"Cu": 11.5, "Ge": 14.4}}, "structure": {"cell": {"a": 4.46, "c": 12.546}, "sites": [["Cu", "6c", 0, 0, 0.1667], ["Cu", "9d", 0.3321, 0, 0], ["Ge", "3b", 0, 0, 0.5]], "relaxed_in": "r²SCAN", "starting_structure": "a calculated one, made by putting other elements into a structure from the Materials Project or the Crystallography Open Database and relaxing it with the learned potential PET-OMat"}, "ground_state": {"method": "r²SCAN", "program": "our DFT code", "energy_above_hull_meV_per_atom": 9, "magnetic_order": "none"}, "run_times": {"this_property": ["Our DFT code, r²SCAN single point with Bader charges (6 atoms, 11×11×11 k-mesh): 24 s on 4 vCPUs (AMD EPYC)."]}}